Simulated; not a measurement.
{"formula": "YCu6Al6", "space_group": "Immm", "property": "Bader charges", "method": {"name": "r²SCAN, with Bader's analysis of the density", "program": "our DFT code", "known_error": "In our tests on over 100 crystals, our DFT code's and VASP's mean charges of an element differed by 0.01 e in the median, and by about 0.3 e at most, in perchlorates, where our DFT code's match a calculation with all the electrons."}, "notes": ["Sites are numbered by element in the order of the structure's list, and are given only where an element's atoms differ by 0.05 e or more.", "A Bader charge is not an oxidation state: in a salt it's usually smaller, and in an alloy it also counts how the atoms share the space.", "Our own script averages the atoms' charges, and gives any maximum of the density on a bond between two like atoms of a non-metal or metalloid to those atoms.", "Electrons between the atoms, as in an electride, count as an atom's unless the density has a maximum there."], "structure": {"cell": {"a": 5.001, "b": 8.54, "c": 8.684}, "sites": [["Y", "2a", 0, 0, 0], ["Cu", "4h", 0, 0.2694, 0.5], ["Cu", "8k", 0.25, 0.25, 0.25], ["Al", "4g", 0, 0.3461, 0], ["Al", "4i", 0, 0, 0.3493], ["Al", "4j", 0.5, 0, 0.2027]], "relaxed_in": "r²SCAN", "starting_structure": "a calculated one from the Materials Project"}, "values": {"mean_charges_e": {"Y": 1.53, "Cu": -1.06, "Al": 0.81}, "charges_of_unlike_sites_e": {"Cu1": -0.86, "Cu2": -1.16, "Al1": 0.66, "Al2": 0.82, "Al3": 0.94}, "mean_basin_volumes_Å3": {"Y": 15.1, "Cu": 16.5, "Al": 11.8}}, "ground_state": {"method": "r²SCAN", "program": "our DFT code", "energy_above_hull_meV_per_atom": 4, "magnetic_order": "none"}, "run_times": {"this_property": ["Our DFT code, r²SCAN single point with Bader charges (13 atoms, 500 k-points): 14 s on 16 vCPUs (AMD EPYC)."]}}